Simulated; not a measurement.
{"formula": "V4ZnInC2", "space_group": "P-6m2", "property": "orbital make-up of the electronic states", "method": {"name": "r²SCAN, with Löwdin's projections of the states", "program": "our DFT code", "known_error": "In our tests on 61 crystals, our DFT code and VASP agreed within 0.05 eV on a centre and 1 point on a share nine times in ten, but another choice of orbitals often changes a share by 10 to 60% of itself, and typically moves a centre by 0.1 eV, or by 0.3 for an early metal's d and 0.7 for a metal's p."}, "notes": ["Our DFT code projects the states on free atoms' orbitals, made orthogonal by Löwdin's method, and our own script averages over energy, so counts and shares are approximate.", "A shell's centre is the mean energy of the middle 80% of its filled states, over all its element's atoms, and its marks are the means around their 10% and 90% points. Its count includes its share of the bonds, so a formally empty shell has one too.", "In our tests against measurement (in arXiv:1505.05245 and arXiv:2007.11150), r²SCAN put the d states of Zn and Cd 1.6 to 3.2 eV too high.", "Energies are from the Fermi level, and states are counted down to −17 eV. A shell may have gaps between its marks, so its centre is a mean and needn't be a level. Weight in a distant band can pull a mark far out, and the centre too.", "Densities of states are of both spins, and are converged to about 5%, except beside narrow peaks and in dips. Those at the Fermi level are averaged over about 0.1 eV, so beside a steep edge they take in its tail.", "The rest of the states lies in shells that aren't named, such as most elements' outer s, or in no orbital, as between the atoms. Most metals' empty p shells aren't projected on, so their neighbours' counts and shares take in part of that weight.", "These states are calculated without spin–orbit coupling, which would split In 5p."], "values": {"filled_shells": {"V 3d": {"electrons_per_atom": 3.9, "centre_eV": -2.46, "lower_mark_eV": -6.3, "upper_mark_eV": -0.4}, "Zn 3d": {"electrons_per_atom": 9.9, "centre_eV": -6.99, "lower_mark_eV": -7.3, "upper_mark_eV": -6.7}, "In 5s": {"electrons_per_atom": 1.1, "centre_eV": -6.31, "lower_mark_eV": -9.9, "upper_mark_eV": -2.4}, "In 5p": {"electrons_per_atom": 2.3, "centre_eV": -3.9, "lower_mark_eV": null, "upper_mark_eV": -1.5}, "C 2p": {"electrons_per_atom": 3.3, "centre_eV": -4.59, "lower_mark_eV": -6.1, "upper_mark_eV": -3.5}}, "states_at_the_fermi_level_per_eV_per_atom": 0.46, "mean_states_per_eV_per_atom_in_ranges_from_the_fermi_level": {"−1.5 to 0 eV": 0.6, "−0.3 to 0 eV": 0.51, "0 to 0.3 eV": 0.55, "0 to 1.5 eV": 0.8}, "shares_at_the_fermi_level_percent": {"V 3d": 89, "In 5p": 3, "C 2p": 2, "the rest": 5}, "states_at_the_fermi_level_per_eV_per_atom_of_its_element": {"V 3d": 0.83, "Zn 3d": 0.018, "In 5s": 0.008, "In 5p": 0.12, "C 2p": 0.033}}, "structure": {"cell": {"a": 2.957, "c": 13.242}, "sites": [["V", "2g", 0, 0, 0.3224], ["V", "2h", "1/3", "2/3", 0.1614], ["Zn", "1a", 0, 0, 0], ["In", "1d", "1/3", "2/3", 0.5], ["C", "2i", "2/3", "1/3", 0.241]], "relaxed_in": "r²SCAN", "starting_structure": "a calculated one from the Open Quantum Materials Database"}, "ground_state": {"method": "r²SCAN", "program": "our DFT code", "energy_above_hull_meV_per_atom": 9, "magnetic_order": "none"}, "notes_on_the_results": {"notes": ["Part of In 5p lies far down, among the s bands, which pull its lower mark down to −8.5 eV, so that isn't given as a value.", "Within 1.5 eV of the Fermi level the density of states, per eV and atom and averaged over about 0.1 eV, is highest (1.16) at the upper end of that range. Within 1.5 eV of the Fermi level it is lowest (0.46) at the Fermi level."]}, "run_times": {"this_property": ["Our DFT code, r²SCAN single point with density of states (8 atoms, 588 k-points, 3,125-point k-mesh for the density of states): 43 s on 4 vCPUs (AMD EPYC)."]}}